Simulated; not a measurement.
{"formula": "EuTe", "space_group": "Fm-3m", "property": "the f ion's valence, multiplet and levels, and the gap that they leave", "method": {"name": "the Hubbard-I limit, starting from the crystal as relaxed in r²SCAN+rVV10", "program": "Elk 10.2.4; Quantum ESPRESSO 7.5 for the free ion's tabulated level and orbital", "run_in": "PBEsol", "as_run": ["Hubbard-I limit, from all-electron PBEsol without spin in Elk, with Eu's 4f electrons held in its core. The model omits their mixing with the bands, and their crystal field. The count is changed on every Eu at once, so a dilute one's levels may differ."], "by_quantity": ["band gap: PBEsol with Hubbard-I f levels; probably, if the other bands' is wider than in PBEsol", "effective moment of the f ion: the free ion's multiplets, at 300 K", "valence of the f ion: Hubbard-I limit"], "in_general": "All-electron PBEsol holds the f electrons in the core. Half an electron more or fewer gives the energy to gain or lose one. The free ion's multiplets are added, scaled to the lanthanides' measured spectra and ionisation energies (NIST). Mixing, crystal field and relaxation are left out. The loss energy is within 0.4 eV of EuO's and Ce₂O₃'s measured gaps, the gain energy 1 eV under Eu₂O₃'s (arXiv:1203.6771, cond-mat/0503667). Elk gives the crystal's levels, Quantum ESPRESSO the free ion's level and orbital, and TRIQS its multiplets. Our own scripts integrate the orbital's repulsion, add these up and choose the valence.", "caveats": ["The ground state's runs didn't search the filling of the open d or f shell, so a state of lower energy, perhaps with a gap, may have been missed.", "The f level, and any gap that it sets, moves by about 0.3 eV with the size of the sphere in which the f electrons are held."]}, "notes": ["Hubbard-I limit, from all-electron PBEsol without spin in Elk, with Eu's 4f electrons held in its core. The model omits their mixing with the bands, and their crystal field. The count is changed on every Eu at once, so a dilute one's levels may differ.", "The free ion's ground multiplet is ⁸S7/2, with g = 1.99 and a saturated moment of 7.0 μB, and the next lies 3.2 eV higher. Its effective moment at 300 K is 7.9 μB."], "structure": {"cell": {"a": 6.507}, "sites": [["Eu", "4a", 0, 0, 0], ["Te", "4b", 0.5, 0.5, 0.5]], "relaxed_in": "r²SCAN+rVV10", "starting_structure": "a measured one from the Crystallography Open Database"}, "values": {"f_ion's_valence_in_the_Hubbard-I_limit": 2, "energy_to_lift_an_f_electron_into_the_empty_bands_in_the_Hubbard-I_limit_in_eV": 1.8, "energy_to_bring_an_electron_from_the_filled_bands_into_the_f_shell_in_the_Hubbard-I_limit_in_eV": null, "gap_in_the_Hubbard-I_limit_where_it_is_zero_or_a_4f_level_sets_it_in_eV": "1.8 (probably, if the other bands' is wider than in PBEsol)", "PBEsol_gap_of_the_bands_other_than_f_at_the_valence_in_the_Hubbard-I_limit_in_eV": 1.0, "free_f_ion's_effective_moment_at_300_K_in_μB": 7.9}, "notes_on_the_results": {"notes": ["Eu is divalent here, with seven 4f electrons. For each Eu, it would cost 1.8 eV to lift one into the empty bands. The cost of adding one to a divalent ion is too high to be calculated.", "With divalent Eu, the other bands have a gap of 1.0 eV, which PBEsol usually makes 1 to 2 eV too small. Since the other bands' true gap is wider, the smallest is probably that from 4f to the empty bands, here 1.8 eV."], "on_the_method": {"caveats": ["Since the other bands' true gap is wider, the smallest is probably that from 4f to the empty bands, here 1.8 eV."]}}, "run_times": {"this_calculation": ["Elk, PBEsol all-electron ground state with f electrons in the core, 2 runs (2 atoms): 11 to 12 s each on 4 vCPUs (AMD EPYC)."]}}